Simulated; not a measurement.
{"material": "amorphous In₇₇Zn₂₃ oxide", "family": "amorphous oxide semiconductors", "design": {"base": "In", "second": "Zn", "second_percent": 23, "third": null, "third_percent": 0, "fourth": null, "fourth_percent": 0}, "nominal_atomic_percent": {"In": 32.29, "O": 58.07, "Zn": 9.64}, "method": "One cell of this glass, which learned potentials quenched from the melt and DFT then relaxed. One cell's values scatter about the glass's. Springs kept the hot anions from pairing. So fast a quench leaves more disorder than a real glass has, and the composition may really crystallise or unmix. VASP then calculated the cells in r²SCAN+rVV10 at one k-point, without spin. A cell counts as relaxed if no force is over 0.15 eV/Å. A learned potential proposes how the ions follow a strain or a field, and directions in which it slides are pinned. That can leave one cell's modulus a fifth too high. The moduli are Voigt's averages, an upper bound. Neighbours are counted within 1.32 times the cation's usual distance to its three nearest anions, and their means are over the cations. The mean bond length averages each kind of bond's median. The formation energy is from the elements' crystals and molecules, whose runs had their own cutoff and k-meshes, with no correction. The electrons' responses are plain r²SCAN's. ε∞ is from our DFT code, by perturbation theory on a 3×3×3 mesh, with the cells as VASP had relaxed them. The ions' part of κ is VASP's, with Born charges from a finite field at one k-point. The spectrum is VASP's, of independent electrons on a 3×3×3 mesh, with the empty bands raised by HSE06's shift. Tauc's line is fitted where α is 30,000 to 200,000 per cm, and no gap is given where it ends well below the cells' lowest transitions. The index is at 633 nm, from our DFT code's ε∞, with that spectrum's dispersion.", "check_against_measurements": {"summary": "Against measurements on dense films and bulk glasses of oxides and oxynitrides, this method's mean error, and its root-mean-square error in a change, were: density 1% low and 5% (45 cases); Young's modulus 18% low and 21% (29 cases); index 1% high and 3% (34 cases); dielectric constant κ 3% low and 37% (76 cases); Tauc gap 13% low and 23% (31 cases, and 1 with no value). Over amorphous materials of all sorts, they were 1% high and 2% for 50 bond lengths, and 1% high and 13% for 53 coordination numbers. No formation energy or thermal conductivity was compared. Those cases had ε∞ from VASP's finite field at one k-point, so the index and κ with our DFT code's ε∞ haven't been compared with measurements.", "properties": {"density": {"bar": "met", "least_change_taken_as_resolved": "12%"}, "Young's modulus": {"bar": "missed, with an error in a change of 21% (23% among films), against a bar of 11% and 64% for predicting no change", "least_change_taken_as_resolved": "26%"}, "refractive index": {"bar": "missed, with an error in a change of 4.1% among films, against a bar of 3.5% and 19% for predicting no change", "least_change_taken_as_resolved": "7%"}, "dielectric constant κ": {"bar": "missed, with an error in a change of 37% (45% among films), against a bar of 15% and 90% for predicting no change", "least_change_taken_as_resolved": "57%"}, "mean bond length": {"bar": "missed, with an error in a change of 2.7% among films, against a bar of 2% and 22% for predicting no change", "least_change_taken_as_resolved": "4%"}, "mean coordination number": {"bar": "missed, with an error in a change of 13% (15% among films), against a bar of 10% and 69% for predicting no change", "least_change_taken_as_resolved": "17%"}}}, "atoms_in_the_cell": {"In": 32, "O": 58, "Zn": 10}, "density_g_per_cm3": 6.554, "youngs_modulus_gpa": 92.005, "mean_coordination": 5.095, "mean_bond_length_angstrom": 2.114, "formation_energy_ev_per_atom": -1.715, "static_dielectric_constant": 14.75, "refractive_index": 2.21, "bulk_modulus_gpa": 107.426, "shear_modulus_gpa": 33.894, "electronic_dielectric_constant": 4.528, "hse06_gap_between_levels_at_gamma_ev": 1.845, "failures": [], "structure_from_the_learned_potential": {"cubic_cell_side_angstrom": 11.024, "positions_angstrom": {"In": [[10.22, 6.452, 1.008], [3.216, 10.019, 8.755], [9.568, 1.696, 7.502], [10.05, 8.566, 3.431], [2.637, 7.197, 10.141], [10.663, 7.072, 8.956], [1.324, 1.362, 6.553], [4.022, 2.005, 0.555], [8.52, 7.318, 6.483], [4.04, 9.877, 1.546], [2.303, 7.419, 2.841], [4.817, 6.021, 1.303], [5.575, 8.275, 4.156], [7.893, 5.811, 3.335], [7.759, 9.19, 1.254], [9.566, 0.566, 4.122], [1.726, 1.18, 2.882], [6.304, 0.653, 3.216], [7.531, 6.8, 10.105], [0.493, 9.698, 0.487], [7.018, 3.491, 0.878], [9.414, 10.162, 9.201], [5.373, 4.972, 5.963], [0.682, 4.536, 7.359], [5.549, 7.988, 7.466], [1.771, 4.466, 0.748], [8.942, 4.318, 5.909], [2.551, 7.353, 6.552], [6.83, 2.181, 8.678], [3.655, 2.62, 8.363], [10.013, 3.514, 2.431], [6.53, 10.921, 6.472]], "O": [[2.231, 3.224, 6.951], [2.782, 0.776, 7.911], [10.519, 0.426, 10.716], [8.672, 7.457, 2.045], [4.545, 6.998, 5.825], [3.504, 5.369, 10.681], [9.828, 8.599, 7.651], [8.16, 2.636, 10.305], [10.738, 1.621, 2.778], [7.982, 0.378, 8.025], [2.469, 2.635, 10.257], [2.475, 0.983, 4.814], [3.034, 5.518, 2.406], [6.13, 9.628, 2.54], [5.098, 3.708, 1.608], [2.197, 9.421, 6.597], [11.002, 4.273, 5.441], [7.168, 6.978, 8.109], [8.105, 3.168, 7.37], [0.484, 8.097, 1.971], [3.562, 7.86, 1.027], [10.806, 3.042, 8.641], [8.542, 4.792, 1.505], [3.724, 7.874, 8.453], [0.866, 6.208, 10.752], [9.913, 8.514, 10.499], [10.924, 0.109, 7.922], [4.67, 4.527, 7.816], [7.637, 0.676, 4.823], [3.615, 8.915, 3.609], [7.816, 10.598, 10.651], [1.984, 10.603, 1.635], [1.656, 9.056, 9.858], [10.485, 1.679, 5.68], [5.448, 9.967, 8.107], [4.308, 10.756, 10.609], [9.334, 5.848, 10.139], [9.441, 6.914, 4.576], [4.455, 0.853, 2.242], [9.799, 5.778, 7.374], [6.301, 5.355, 10.881], [7.268, 5.684, 5.545], [9.236, 10.221, 2.368], [10.671, 9.926, 4.826], [4.65, 3.498, 4.748], [2.502, 2.87, 2.013], [6.409, 8.3, 10.893], [0.192, 5.27, 2.471], [5.944, 6.545, 3.027], [8.58, 3.888, 3.936], [6.853, 8.737, 5.815], [1.461, 6.37, 8.045], [5.408, 1.73, 7.177], [5.006, 10.975, 4.992], [1.518, 7.091, 4.759], [7.632, 1.716, 1.916], [5.237, 2.696, 9.934], [10.93, 3.407, 0.42]], "Zn": [[3.798, 3.852, 3.127], [3.167, 10.163, 5.054], [0.182, 5.789, 4.375], [5.006, 4.769, 9.616], [0.644, 1.953, 10.207], [0.186, 9.638, 6.638], [8.846, 1.012, 0.581], [9.625, 3.919, 10.006], [4.337, 1.77, 5.473], [6.051, 10.085, 9.986]]}}, "structure_relaxed_by_dft": {"cubic_cell_side_angstrom": 11.002, "positions_angstrom": {"In": [[10.191, 6.44, 1.006], [3.202, 10.005, 8.719], [9.545, 1.694, 7.502], [10.034, 8.557, 3.429], [2.634, 7.171, 10.105], [10.645, 7.063, 8.94], [1.307, 1.378, 6.526], [4.014, 1.997, 0.543], [8.511, 7.312, 6.47], [4.03, 9.848, 1.534], [2.296, 7.396, 2.829], [4.806, 6.005, 1.298], [5.556, 8.274, 4.149], [7.869, 5.804, 3.336], [7.737, 9.176, 1.254], [9.528, 0.582, 4.106], [1.721, 1.175, 2.862], [6.269, 0.667, 3.218], [7.523, 6.797, 10.109], [0.492, 9.668, 0.481], [7.005, 3.479, 0.878], [9.391, 10.146, 9.181], [5.365, 4.949, 5.935], [0.685, 4.527, 7.347], [5.547, 7.963, 7.448], [1.765, 4.458, 0.756], [8.933, 4.3, 5.9], [2.552, 7.326, 6.543], [6.821, 2.174, 8.672], [3.652, 2.616, 8.34], [9.99, 3.509, 2.424], [6.509, 10.899, 6.463]], "O": [[2.236, 3.228, 6.917], [2.819, 0.773, 7.824], [10.498, 0.41, 10.693], [8.644, 7.451, 2.049], [4.542, 6.98, 5.801], [3.494, 5.339, 10.658], [9.814, 8.595, 7.644], [8.15, 2.616, 10.295], [10.714, 1.619, 2.767], [7.965, 0.374, 8.008], [2.466, 2.601, 10.21], [2.45, 0.975, 4.794], [3.032, 5.5, 2.411], [6.114, 9.619, 2.535], [5.09, 3.696, 1.606], [2.19, 9.39, 6.595], [10.992, 4.257, 5.427], [7.19, 7.014, 8.116], [8.097, 3.191, 7.393], [0.479, 8.081, 1.971], [3.543, 7.837, 1.009], [10.793, 3.039, 8.626], [8.524, 4.794, 1.5], [3.726, 7.852, 8.435], [0.867, 6.197, 10.736], [9.872, 8.489, 10.492], [10.922, 0.126, 7.909], [4.654, 4.527, 7.791], [7.607, 0.672, 4.815], [3.597, 8.897, 3.585], [7.795, 10.573, 10.627], [1.978, 10.573, 1.619], [1.638, 9.033, 9.816], [10.431, 1.692, 5.666], [5.43, 9.946, 8.087], [4.281, 10.742, 10.577], [9.318, 5.835, 10.112], [9.427, 6.909, 4.571], [4.435, 0.846, 2.232], [9.794, 5.776, 7.356], [6.297, 5.344, 10.863], [7.258, 5.677, 5.541], [9.222, 10.214, 2.353], [10.639, 9.924, 4.82], [4.661, 3.459, 4.734], [2.498, 2.859, 1.993], [6.368, 8.278, 10.893], [0.197, 5.261, 2.466], [5.926, 6.539, 3.019], [8.559, 3.873, 3.929], [6.855, 8.72, 5.799], [1.468, 6.356, 8.043], [5.417, 1.744, 7.158], [4.987, 10.923, 4.985], [1.52, 7.085, 4.754], [7.619, 1.718, 1.934], [5.235, 2.695, 9.92], [10.911, 3.397, 0.422]], "Zn": [[3.794, 3.83, 3.126], [3.142, 10.13, 5.043], [0.189, 5.778, 4.368], [5.011, 4.767, 9.587], [0.636, 1.942, 10.186], [0.193, 9.623, 6.626], [8.841, 0.99, 0.617], [9.599, 3.912, 9.985], [4.29, 1.743, 5.488], [6.028, 10.055, 9.964]]}}, "run_times": ["melt and quench on the learned potential PET-MAD-S 1.6, 4 runs (98 to 100 atoms): 2,101 to 3,809 s each on 16 vCPUs (AMD EPYC, Intel Xeon).", "r²SCAN response to a field in our DFT code, 4 runs (98 to 100 atoms): 29 to 35 s each on one H100."]}